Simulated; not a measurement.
{"formula": "Ta3SnB2", "space_group": "P6_3/mmc", "property": "Bader charges", "method": {"name": "r²SCAN, with Bader's analysis of the density", "program": "our DFT code", "known_error": "In our tests on over 100 crystals, our DFT code's and VASP's mean charges of an element differed by 0.01 e in the median, and by about 0.3 e at most, in perchlorates, where our DFT code's match a calculation with all the electrons."}, "notes": ["Sites are numbered by element in the order of the structure's list, and are given only where an element's atoms differ by 0.05 e or more.", "A Bader charge is not an oxidation state: in a salt it's usually smaller, and in an alloy it also counts how the atoms share the space.", "Our own script averages the atoms' charges, and gives any maximum of the density on a bond between two like atoms of a non-metal or metalloid to those atoms.", "Electrons between the atoms, as in an electride, count as an atom's unless the density has a maximum there.", "The values leave out spin–orbit coupling.", "The remaining notes are on the crystal's structure and ground state.", "r²SCAN puts grey tin, the reference for Sn, about 0.1 eV per atom too far below white tin, the metal (against the real difference in Mehl et al., arXiv:2010.07168). So a metal's formation energy can be about 0.1 eV too high for each Sn atom, as our fit to measured intermetallics also finds, with a wide scatter. That changes its energy above the hull only where elemental Sn is a competing phase."], "structure": {"cell": {"a": 3.276, "c": 19.1}, "sites": [["Ta", "2a", 0, 0, 0], ["Ta", "4f", "1/3", "2/3", 0.1309], ["Sn", "2b", 0, 0, 0.25], ["B", "4f", "1/3", "2/3", 0.5697]], "relaxed_in": "r²SCAN", "starting_structure": "a calculated one from the Open Quantum Materials Database"}, "values": {"mean_charges_e": {"Ta": 1.34, "Sn": -0.63, "B": -1.69}, "charges_of_unlike_sites_e": {"Ta1": 1.58, "Ta2": 1.22}, "mean_basin_volumes_Å3": {"Ta": 13.7, "Sn": 23.5, "B": 12.1}}, "ground_state": {"method": "r²SCAN", "program": "our DFT code", "energy_above_hull_meV_per_atom": 79, "magnetic_order": "none"}, "run_times": {"this_property": ["Our DFT code, r²SCAN single point with Bader charges (12 atoms, 675 k-points): 28 s on 4 vCPUs (AMD EPYC)."]}}